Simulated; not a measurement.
{"formula": "In2ZrBr4Cl2", "space_group": "C2/m", "property": "band gap", "method": {"name": "HSE06, without phonons or spin–orbit coupling, but for the values that name the coupling", "program": "dft", "known_error": "In our tests on 31 oxides and halides of Zn, Cd, Ga, In, Ge, Sn or Sb, HSE06's gap was nearly always narrower than the measured one, by 0.55 eV on average."}, "notes": ["Coordinates of k are in the reciprocal axes of the conventional cell."], "structure": {"cell": {"a": 12.217, "b": 7.386, "c": 7.547, "beta": 127.55}, "sites": [["In", "4i", 0.2441, 0, 0.7392], ["Zr", "2a", 0, 0, 0], ["Br", "8j", 0.0397, 0.2502, 0.7951], ["Cl", "4i", 0.2467, 0, 0.3119]], "relaxed_in": "r²SCAN+rVV10", "starting_structure": "a calculated one from the Alexandria database"}, "values": {"band_gap_eV": 2.84, "gap_type": "indirect", "valence_top_at": "zone-boundary point k = (1, 0, 0)", "conduction_bottom_at": "Γ", "least_direct_gap_eV": 3.11, "least_direct_gap_at": "zone-boundary point k = (1, 0, 0)", "band_gap_with_spin_orbit_eV": 2.82}, "ground_state": {"method": "r²SCAN+rVV10", "program": "dft", "energy_above_hull_meV_per_atom": 1, "band_gap_eV": 2.27, "magnetic_order": "none"}, "notes_on_the_results": {"notes": ["The gap with spin–orbit coupling is HSE06's, less the 0.02 eV that the coupling takes from the gap in r²SCAN on this structure."]}, "run_times": {"this_property": ["HSE06 single point with band energies (9 atoms, 36 k-points, bands at 5 k-points): 10 s on 16 vCPUs (Intel Xeon).", "r²SCAN single point, 2 runs (9 atoms): 7 s (36 k-points) and 14 s (144 k-points) on 4 vCPUs (Intel Xeon).", "r²SCAN single point with band energies, 2 runs (9 atoms, 36 k-points): 7 s (bands at 20 k-points) and 20 s (bands at 77 k-points) on 4 vCPUs (Intel Xeon).", "r²SCAN+SOC single point with band energies (9 atoms, 36 k-points, with a search for the band edges over many further k-points): 35 s on 16 vCPUs (Intel Xeon).", "Together these used 15 vCPU-minutes.", "Of these, the runs added for a study of the band edges with spin–orbit coupling (methods run: r²SCAN, r²SCAN+SOC) used 13 vCPU-minutes.", "A calculation may also rest on runs that weren't added for it."]}}